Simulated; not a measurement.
{"formula": "HfTi4Se10", "space_group": "P-3m1", "property": "Bader charges", "method": {"name": "r²SCAN+rVV10, with Bader's analysis of the density", "program": "our DFT code", "known_error": "In our tests on over 100 crystals, our DFT code's and VASP's mean charges of an element differed by 0.01 e in the median, and by about 0.3 e at most, in perchlorates, where our DFT code's match a calculation with all the electrons."}, "notes": ["Sites are numbered by element in the order of the structure's list, and are given only where an element's atoms differ by 0.05 e or more.", "A Bader charge is not an oxidation state: in a salt it's usually smaller, and in an alloy it also counts how the atoms share the space.", "Our own script averages the atoms' charges, and gives any maximum of the density on a bond between two like atoms of a non-metal or metalloid to those atoms.", "Electrons between the atoms, as in an electride, count as an atom's unless the density has a maximum there.", "The values leave out spin–orbit coupling."], "caution": "The crystal's structure or ground state is in some doubt; see the notes after the results.", "values": {"mean_charges_e": {"Hf": 2.02, "Ti": 1.72, "Se": -0.89}, "charges_of_unlike_sites_e": {"Se1": -1.01, "Se2": -0.86, "Se3": -0.86, "Se4": -0.86, "Se5": -0.86}, "mean_basin_volumes_Å3": {"Hf": 12.5, "Ti": 9.6, "Se": 28.9}}, "structure": {"cell": {"a": 3.592, "c": 30.473}, "sites": [["Hf", "1a", 0, 0, 0], ["Ti", "2c", 0, 0, 0.203], ["Ti", "2c", 0, 0, 0.401], ["Se", "2d", "1/3", "2/3", 0.0534], ["Se", "2d", "1/3", "2/3", 0.2522], ["Se", "2d", "1/3", "2/3", 0.4503], ["Se", "2d", "1/3", "2/3", 0.6483], ["Se", "2d", "1/3", "2/3", 0.8464]], "relaxed_in": "r²SCAN+rVV10", "starting_structure": "a calculated one from the Materials Project"}, "ground_state": {"method": "r²SCAN+rVV10", "program": "our DFT code", "energy_above_hull_meV_per_atom": 12, "magnetic_order": "none"}, "notes_on_the_results": {"notes": ["The remaining notes are on the crystal's structure and ground state.", "The ground state's bands, in r²SCAN+rVV10, touch or overlap only slightly, and that functional can close a real gap.", "Spin–orbit coupling takes the ground state's density of states at the Fermi level from 0.12 to 0.14 per eV per atom."]}, "run_times": {"this_property": ["Our DFT code, r²SCAN+rVV10 single point with Bader charges (15 atoms, 392 k-points): 35 s on 16 vCPUs (Intel Xeon)."]}}